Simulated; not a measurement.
{"material": "amorphous SiO₂/largely crystalline HfO₂ with an oxide layer of 75% Sc and 25% C", "family": "dipole layers between amorphous silica and largely crystalline hafnia", "design": {"dopant": "Sc", "codopant": "C", "share": 25}, "added_cations_1e14_per_cm2": {"C": 1.81, "Sc": 5.44}, "method": "Learned potentials made this structure. NEP89 quenched the two films, and PET-MAD relaxed them, and then, with every mass set to 25 u, melted the middle of the stack at 5000 K, held it at 3200 K for 4.5 ps, cooled it to 1400 K in 9 ps and then to 100 K, and relaxed it. r²SCAN at 500 eV (PAW, Γ point, dipole correction) then relaxed it for up to 12 steps, towards 0.12 eV/Å. Atoms tagged 0 stayed where the potentials put them, and those tagged 2 moved as one body. The undoped stacks' and crystalline oxides' values were calculated beforehand in the DFT code, with the same PAW files. A threshold shift is the vacuum step of a blank, which is the same stack with a layer of HfO₂, less this stack's. In trials with C alone, no chain of bonds joined the silica to the hafnia in 12 of 16 cells. The shift of such a cell is that of two separate faces with the oxide between them, and not of a bonded gate stack. About half of the carbon was free CO₂.", "check_against_measurements": "This method missed its check: for six elements, differences between mean shifts were 0.32 V off, where 0.25 was allowed and predicting no change gives 0.44. That supports a large change's direction, and not its size. The other quantities are unchecked. No measured shift was compared for C. Measured with Sc alone, in other stacks: −0.05 V for a whole film of its oxide, with fixed charge taken out (Adachi et al., ECS Transactions 11(4), 157, 2007).", "limits": "There is no silicon channel, gate metal or fixed charge, and the layer was put at the interface by hand. The potentials have no explicit long-range electrostatics. PET-MAD's energies favour large dipoles more than r²SCAN's do, so it probably exaggerates differences between layers. The slab's free faces can set its gap. The melt's height is fixed by an assumed volume for each oxide, which the added thickness mostly repeats.", "note": "This is one small glass. Its step scatters from glass to glass by 0.6 to 1.2 V, depending on the layer, so only the mean of many is a prediction. A state's shares are as the DFT code divides it among the atoms, and another division would give other shares.", "zero_of_the_shifts": "The blank only adds HfO₂ to HfO₂, which should shift nothing, yet its vacuum step lies 0.26 ± 0.05 V from that of the stack with no layer, for an unknown cause. So the zero of these shifts is unsure by about that much, and those from the blank were mostly more negative than the measured ones. This layer's mean shift is negative from the blank and positive from the stack with no layer, so the calculation doesn't show which way it moves a threshold.", "threshold_shift_of_all_cells_V": {"mean": -0.112, "standard_error": 0.085, "cells": 128, "mean_from_the_stack_with_no_layer": 0.152}, "r2SCAN": {"vacuum_step_hafnia_less_silica_eV": -2.107, "slab_gap_eV": 3.51, "highest_filled_state_shares": {"Si": 0.02, "O": 0.94, "Hf": 0.0, "Sc": 0.04, "C": 0.0}, "lowest_empty_state_shares": {"Si": 0.0, "O": 0.4, "Hf": 0.6, "Sc": 0.0, "C": 0.0}, "threshold_shift_V": 0.599, "largest_force_left_eV_per_angstrom": 0.08, "dopants": {"C": {"effective_coordination_number": 2.49, "oxygen_bond_angstrom": 1.221, "share_of_its_oxygens_on_Si": 0.0, "share_of_its_oxygens_on_Hf": 0.0}, "Sc": {"effective_coordination_number": 4.34, "oxygen_bond_angstrom": 2.037, "share_of_its_oxygens_on_Si": 0.48, "share_of_its_oxygens_on_Hf": 0.35}}, "Si_O_Si_bridges": 42, "oxygens_on_one_Si": 12, "O_O_bonds": 0}, "structure_from_the_learned_potentials": {"cell_angstrom": [10.5, 10.5, 29.0], "elements": "Si O O O O O O Si O Si O O Si O Si Si O O O O O O O Si O Si Si Si O Si O O Si O Si O O O Si Si O O O O O O Si Si O O O O O O Si Si O O O O O Si Si O O O O Si O Si O Si O Hf Hf O Hf Hf Hf O O Hf Hf O O Hf Hf O Hf O O O O O O O Hf O Hf Hf O O O Hf O O O O O O Hf O O Hf O O O Hf O O O Hf O O O Hf O Hf O O O O O O O Hf Hf O Hf Hf O O O O Sc O Sc O O O O Sc O Sc O O C O O C Sc O O O Sc", "tags": "000101010101000101100110101010011100000101101001111000110010110010111110122221212221221211212122211112212211221111111222222112211121212112212111111111111111111111111", "positions_angstrom": [[4.192, 7.309, 6.186], [10.113, 2.678, 6.862], [5.676, 0.878, 5.064], [4.396, 4.17, 11.757], [7.445, 2.252, 6.569], [4.294, 6.699, 12.076], [2.158, 2.069, 6.34], [4.444, 8.284, 11.769], [2.629, 6.923, 5.958], [10.083, 1.802, 11.119], [1.363, 6.406, 8.286], [2.429, 5.504, 10.547], [7.486, 5.762, 8.52], [6.693, 7.176, 8.407], [5.198, 10.013, 5.883], [8.075, 0.39, 9.669], [8.448, 8.192, 6.319], [7.777, 5.158, 9.983], [8.624, 5.535, 15.126], [10.499, 6.681, 5.919], [5.989, 3.708, 5.196], [2.713, 2.499, 10.902], [10.333, 5.688, 10.327], [3.377, 1.341, 7.136], [0.488, 9.614, 12.438], [1.363, 6.176, 6.659], [6.76, 9.466, 13.61], [5.959, 2.256, 5.946], [3.015, 8.971, 12.032], [1.162, 3.162, 7.022], [6.44, 9.789, 6.904], [1.255, 7.884, 10.474], [1.219, 6.376, 9.895], [9.049, 0.489, 10.998], [8.837, 1.728, 7.166], [5.156, 6.067, 5.826], [8.263, 9.516, 8.722], [6.666, 4.734, 7.566], [5.213, 7.354, 9.024], [8.769, 1.825, 15.768], [4.788, 8.552, 5.28], [2.877, 2.759, 13.538], [4.855, 5.887, 9.675], [4.737, 2.256, 7.046], [6.663, 0.83, 10.366], [1.644, 3.34, 8.577], [6.424, 5.077, 5.972], [6.446, 1.524, 11.882], [7.123, 0.444, 12.933], [10.461, 1.716, 12.675], [7.1, 2.936, 12.242], [8.926, 6.031, 7.837], [8.643, 1.626, 8.774], [3.774, 10.405, 6.552], [3.704, 2.745, 12.137], [9.102, 4.826, 10.882], [4.245, 7.67, 7.783], [7.83, 5.786, 5.471], [5.01, 8.434, 10.223], [1.404, 4.589, 6.335], [1.554, 2.932, 16.096], [1.457, 8.416, 12.026], [8.938, 6.659, 6.326], [8.978, 0.225, 6.554], [8.19, 8.731, 13.444], [2.813, 1.052, 8.633], [9.52, 3.267, 10.773], [1.995, 2.081, 9.556], [0.653, 1.35, 10.015], [3.975, 5.527, 11.007], [5.519, 8.864, 12.798], [8.029, 9.513, 7.112], [0.008, 7.301, 16.585], [9.596, 1.423, 23.51], [4.348, 9.256, 22.408], [0.849, 7.817, 23.933], [6.097, 1.421, 23.51], [4.126, 2.767, 18.514], [9.596, 6.672, 23.508], [4.303, 9.28, 20.317], [2.598, 8.139, 22.116], [7.846, 9.259, 22.412], [2.597, 6.669, 23.506], [6.967, 6.026, 18.109], [0.843, 5.376, 23.875], [0.847, 4.005, 22.407], [0.421, 8.33, 18.225], [7.842, 5.379, 23.882], [2.669, 10.409, 19.649], [0.712, 9.702, 20.21], [7.848, 2.571, 23.936], [9.602, 4.602, 18.094], [6.097, 2.891, 22.12], [0.729, 4.675, 13.952], [7.848, 7.82, 23.936], [4.346, 7.817, 23.934], [7.845, 4.009, 22.41], [6.122, 9.446, 17.984], [8.777, 6.335, 16.917], [6.038, 10.288, 19.803], [7.84, 9.417, 20.362], [2.597, 2.889, 22.115], [4.345, 2.568, 23.934], [7.643, 9.893, 16.656], [7.842, 0.13, 23.884], [9.585, 0.17, 21.925], [9.447, 9.843, 18.005], [2.624, 4.28, 18.192], [0.849, 2.567, 23.934], [2.592, 0.165, 21.924], [2.753, 5.573, 19.72], [6.113, 3.503, 18.552], [1.204, 6.801, 19.451], [8.135, 2.851, 18.458], [3.971, 8.42, 16.207], [4.527, 6.453, 19.046], [7.454, 1.636, 16.746], [0.847, 9.255, 22.408], [9.595, 8.143, 22.121], [6.092, 0.168, 21.924], [0.843, 0.126, 23.877], [4.347, 4.006, 22.407], [2.593, 5.415, 21.923], [7.511, 1.251, 19.457], [2.16, 1.727, 18.806], [6.097, 6.669, 23.509], [6.091, 5.418, 21.922], [6.063, 5.166, 19.683], [4.352, 2.347, 16.676], [7.688, 7.954, 16.601], [4.347, 0.126, 23.88], [9.268, 7.196, 18.943], [6.098, 8.142, 22.121], [9.901, 2.113, 19.357], [9.584, 5.419, 21.923], [9.855, 5.581, 19.863], [9.371, 0.22, 19.829], [9.596, 2.893, 22.121], [2.597, 1.42, 23.507], [0.862, 3.071, 18.048], [4.346, 5.375, 23.879], [6.368, 9.778, 15.141], [4.52, 1.107, 19.496], [0.94, 4.291, 20.195], [0.706, 2.874, 14.189], [2.196, 9.295, 18.125], [10.152, 6.201, 13.798], [8.844, 2.836, 14.542], [4.294, 4.15, 20.284], [1.127, 7.224, 13.042], [2.98, 10.303, 15.298], [9.38, 10.325, 13.123], [5.658, 4.481, 14.567], [7.605, 4.208, 13.72], [5.843, 6.5, 15.514], [7.997, 4.369, 20.193], [5.176, 5.452, 15.282], [4.006, 5.315, 15.787], [9.094, 0.312, 15.252], [3.477, 9.376, 15.76], [5.733, 7.437, 17.363], [4.843, 1.592, 12.147], [9.707, 2.41, 16.946], [8.805, 5.272, 12.421], [3.404, 3.402, 15.421]]}, "structure_after_r2SCAN": {"cell_angstrom": [10.5, 10.5, 29.0], "elements": "Si O O O O O O Si O Si O O Si O Si Si O O O O O O O Si O Si Si Si O Si O O Si O Si O O O Si Si O O O O O O Si Si O O O O O O Si Si O O O O O Si Si O O O O Si O Si O Si O Hf Hf O Hf Hf Hf O O Hf Hf O O Hf Hf O Hf O O O O O O O Hf O Hf Hf O O O Hf O O O O O O Hf O O Hf O O O Hf O O O Hf O O O Hf O Hf O O O O O O O Hf Hf O Hf Hf O O O O Sc O Sc O O O O Sc O Sc O O C O O C Sc O O O Sc", "tags": "000101010101000101100110101010011100000101101001111000110010110010111110122221212221221211212122211112212211221111111222222112211121212112212111111111111111111111111", "positions_angstrom": [[4.192, 7.309, 6.186], [10.113, 2.678, 6.862], [5.676, 0.878, 5.064], [4.453, 4.109, 11.684], [7.445, 2.252, 6.569], [4.261, 6.634, 12.043], [2.158, 2.069, 6.34], [4.49, 8.215, 11.775], [2.629, 6.923, 5.958], [10.104, 1.808, 11.072], [1.363, 6.406, 8.286], [2.432, 5.398, 10.519], [7.486, 5.762, 8.52], [6.693, 7.176, 8.407], [5.198, 10.013, 5.883], [8.09, 0.377, 9.65], [8.448, 8.192, 6.319], [7.795, 5.162, 9.985], [8.879, 5.209, 15.09], [10.499, 6.681, 5.919], [5.989, 3.708, 5.196], [2.714, 2.447, 10.902], [10.345, 5.744, 10.358], [3.377, 1.341, 7.136], [0.6, 9.625, 12.297], [1.363, 6.176, 6.659], [6.891, 9.29, 13.536], [5.959, 2.256, 5.946], [3.107, 8.96, 12.083], [1.162, 3.162, 7.022], [6.44, 9.789, 6.904], [1.421, 7.838, 10.462], [1.263, 6.34, 9.89], [9.061, 0.499, 10.976], [8.837, 1.728, 7.166], [5.156, 6.067, 5.826], [8.263, 9.516, 8.722], [6.666, 4.734, 7.566], [5.213, 7.354, 9.024], [9.007, 1.493, 15.72], [4.788, 8.552, 5.28], [3.013, 2.661, 13.505], [4.852, 5.874, 9.642], [4.737, 2.256, 7.046], [6.673, 0.733, 10.354], [1.644, 3.34, 8.577], [6.424, 5.077, 5.972], [6.507, 1.406, 11.87], [7.141, 0.318, 12.939], [10.526, 1.692, 12.61], [7.243, 2.779, 12.211], [8.926, 6.031, 7.837], [8.643, 1.626, 8.774], [3.774, 10.405, 6.552], [3.778, 2.683, 12.073], [9.13, 4.826, 10.86], [4.245, 7.67, 7.783], [7.83, 5.786, 5.471], [5.038, 8.414, 10.236], [1.404, 4.589, 6.335], [1.798, 2.7, 16.004], [1.564, 8.394, 12.003], [8.938, 6.659, 6.326], [8.978, 0.225, 6.554], [8.322, 8.608, 13.243], [2.813, 1.052, 8.633], [9.58, 3.28, 10.708], [1.993, 2.075, 9.543], [0.647, 1.332, 9.959], [3.983, 5.469, 10.961], [5.604, 8.691, 12.814], [8.029, 9.513, 7.112], [0.32, 6.928, 16.477], [9.952, 0.958, 23.404], [4.704, 8.791, 22.303], [1.205, 7.352, 23.827], [6.453, 0.956, 23.404], [4.469, 2.334, 18.4], [9.952, 6.207, 23.403], [4.659, 8.839, 20.217], [2.954, 7.675, 22.01], [8.202, 8.794, 22.306], [2.954, 6.204, 23.4], [7.308, 5.643, 18.041], [1.2, 4.912, 23.769], [1.203, 3.541, 22.301], [0.781, 7.911, 18.125], [8.198, 4.914, 23.776], [3.029, 9.979, 19.535], [1.067, 9.246, 20.1], [8.204, 2.106, 23.83], [9.946, 4.199, 18.015], [6.453, 2.427, 22.014], [0.89, 4.544, 13.795], [8.204, 7.355, 23.83], [4.702, 7.352, 23.829], [8.202, 3.544, 22.304], [6.468, 9.015, 17.899], [9.105, 5.948, 16.873], [6.389, 9.855, 19.704], [8.19, 8.964, 20.258], [2.953, 2.424, 22.009], [4.701, 2.103, 23.828], [7.967, 9.494, 16.55], [8.198, -0.335, 23.778], [9.941, -0.295, 21.819], [9.806, 9.424, 17.899], [2.977, 3.84, 18.107], [1.206, 2.103, 23.828], [2.949, -0.3, 21.818], [3.118, 5.129, 19.621], [6.448, 3.094, 18.45], [1.558, 6.341, 19.325], [8.476, 2.421, 18.411], [4.305, 7.974, 16.096], [4.871, 6.02, 18.967], [7.734, 1.248, 16.735], [1.204, 8.791, 22.302], [9.952, 7.679, 22.015], [6.448, -0.296, 21.818], [1.2, -0.338, 23.771], [4.703, 3.542, 22.301], [2.95, 4.95, 21.817], [7.86, 0.824, 19.419], [2.502, 1.282, 18.672], [6.453, 6.204, 23.403], [6.447, 4.953, 21.817], [6.411, 4.736, 19.583], [4.622, 1.958, 16.552], [8.007, 7.558, 16.488], [4.704, -0.339, 23.774], [9.633, 6.795, 18.881], [6.454, 7.677, 22.015], [10.248, 1.672, 19.279], [9.941, 4.954, 21.818], [10.234, 5.166, 19.769], [9.715, -0.225, 19.724], [9.953, 2.428, 22.015], [2.953, 0.955, 23.401], [1.192, 2.65, 17.972], [4.703, 4.91, 23.773], [6.62, 9.46, 15.115], [4.869, 0.666, 19.371], [1.296, 3.844, 20.099], [0.908, 2.753, 14.108], [2.566, 8.856, 18.024], [10.303, 6.066, 13.752], [8.998, 2.569, 14.559], [4.644, 3.704, 20.189], [1.181, 7.238, 13.04], [3.276, 9.851, 15.205], [9.48, 10.237, 13.001], [5.802, 4.095, 14.519], [7.799, 3.979, 13.709], [6.181, 6.114, 15.398], [8.339, 3.929, 20.1], [5.438, 5.1, 15.261], [4.322, 5.018, 15.894], [9.33, 0.004, 15.149], [3.794, 8.932, 15.664], [6.06, 7.032, 17.272], [4.909, 1.532, 12.095], [10.015, 1.991, 16.88], [8.857, 5.181, 12.424], [3.674, 3.121, 15.381]]}, "run_times": ["melt and quench of 2 cells with the learned potential PET-MAD, 64 runs (165 atoms): 2,082 to 5,912 s each on 4 vCPUs (AMD EPYC, Intel Xeon).", "r²SCAN relaxation, 128 runs (165 atoms): 123 to 1,053 s each on 16 vCPUs (AMD EPYC, Intel Xeon).", "HSE06 single point, 4 runs (165 atoms): 531 to 640 s each on 16 vCPUs (AMD EPYC, Intel Xeon)."]}